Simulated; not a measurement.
{"property": "capture of carriers at a defect's level", "host": "wurtzite GaN", "formula": "GaN", "space_group": "P6_3mc", "defect": "F on a site of N next to Sc on a site of Ga", "symbol": "F_N–Sc_Ga", "level": "(+2/+1)", "series": ["Capture at the levels of F_N–Sc_Ga in wurtzite GaN", "Capture at the (+2/+1) level of F_N in wurtzite GaN, alone and with a neighbouring defect", "Capture at the (+2/+1) level of Sc_Ga in wurtzite GaN, alone and with a neighbouring defect"], "method": "Every value is calculated by DFT, and not measured, in our plane-wave PAW DFT code. Each is under its method's name: the screened hybrid HSE06; DD-r²SCAN, which is r²SCAN with a share of 1/ε∞ = 0.184 of unscreened exact exchange; the middle-range hybrid HISS; or plain r²SCAN, whose gap is too narrow. The cell has 156 sites, on r²SCAN's lattice, with one mean-value k-point and smooth cutoffs centred on 510 eV (HSE06 and HISS) and 570 eV (DD-r²SCAN and r²SCAN). Each charge's start came from a search of many sites, shapes and spins in r²SCAN and HSE06, on an earlier build. HSE06 relaxed those starts. To find two states that a downhill path joins, one charge's structure is then given the other charge and relaxed. Each method relaxed both states at those spins, and followed each along the line through the minima, with closed shells kept unpolarised. Lower electronic states were searched for at both minima's structures, and not at the other points. The points take a looser SCF tolerance than the default, which moved a test's energy by under 0.2 meV. Where the carrier leaves its orbital on the defect, the difference of the two curves is extended as a straight line. Levels have Kumagai and Oba's correction (Phys. Rev. B 89, 195205), and count from that method's own band edges. The ions beyond the cell are added, as a second vibration that a point charge displaces, to the relaxation energies, Huang–Rhys factors, light, barriers and cross-sections. Cross-sections follow Alkauskas, Yan and Van de Walle (Phys. Rev. B 90, 075202), on each method's anharmonic curves. All take HSE06's electron–phonon coupling with the bands within 26 meV of the edge, uncorrected for the cell's charge, and a point charge's Sommerfeld factor at HSE06's harmonic mean mass. That analysis is by our own code. There is no spin–orbit coupling, dispersion term, vibrational entropy or narrowing of the gap by vibrations.", "lab_check": {"result": "This kind missed most of the marks that were set before it was compared with measurements. Only its levels passed. The figures are HSE06's, mostly for Si, Ge and GaN, and no gate oxide or silicon nitride was checked.", "levels": "Passed in HSE06 and DD-r²SCAN, and missed in the other two. 55 of 57 were found, and missed by 0.13 eV on average (10% of the gap), and by up to 0.67. DD-r²SCAN's missed by 0.13, HISS's by 0.18 and r²SCAN's by 0.28. Differences within a host missed by 0.14 eV, which is 90% of their mean size, though those over 0.2 eV had the right sign in 93% of pairs. The only three in oxides (Ga₂O₃ and ZnO) were all about 0.4 eV too shallow (34 to 71% of their depth). HSE06's gaps of GaN and AlN are 8% too narrow, and the other hybrids' 5 to 16% too wide. Oxides' gaps may be further off.", "relaxation_energies": "Missed. 20 were too large by 0.17 eV on average (53% of the measured mean), as an offset and not a factor, and the other hybrids' were larger still. In GaN about 0.07 eV of that comes from how the measured ones are defined. Changes within a host were good to 28%, and those over 0.1 eV had the right sign in 96% of pairs. Ten phonon energies were 37% too low, largely as they leave out the ions beyond the cell.", "light": "Missed. All 16 energies were too low, by 0.45 eV on average (17%; DD-r²SCAN's missed by 12% and HISS's by 11%) and by up to 1.3 in ZnO, though changes over 0.2 eV within a host all had the right sign. Ten widths in GaN were within 11% on average, but their order was unreliable.", "cross_sections": "Missed badly. 30 of 44 got a value. The 16 that release under three times their relaxation energy were off by a median factor of 10, and by up to 10⁵. The other 14 were off by a median factor of about 6,000, and by up to 10¹⁰ or more, nearly all too low, as were all 7 at attractive centres.", "barriers": "Missed. The cross-sections' own had a value for only 11, which missed by 0.02 eV on average, or as much as their size. Of the 16 classical barriers on the curves, 8 were under 0.1 eV, and the rest were 0.12 to 2.3 eV. So a high barrier or a small cross-section here doesn't show that the real capture is slow."}, "known_error": "A random sample, of 69 levels of 25 defects, was repeated in HSE06 in a cell about twice as large, at one k-point. In gaps over 2 eV the levels moved by 0.3% of the gap on average, the relaxation energies by 1.5% of their mean and the barriers by 5% of theirs. In narrower gaps those were 1.3%, 7% and 27%, the last mostly in a few cases. Cross-sections typically moved under twofold, but at worst by over 10⁵ (in Ge). By the later, fuller set of those repeats, about one in nine distances between the minima, and one in seven Huang–Rhys factors, moved by 10% or more. Searching 26 crossings in all coordinates changed their barriers by about 20% of their mean, and lowered 5 by over 0.1 eV. In a small cell, VASP's HSE06 repeated 172 sums of the two relaxation energies to 0.3% of their mean in the wider gaps, and to 0.5% in the narrower. In one more it ended in another electronic state, and was 55% higher. A barrier that rests on an extended curve is rough. Searching 61 defects again, with three times the random moves, found a lower state at 7 of their 183 stable charges (4%).", "definitions": "Q is the mass-weighted distance along the straight line from the higher charge's minimum (x = 0) to the lower's (x = 1). A charge's relaxation energy is its energy at the other's structure above its own minimum. Its phonon energy is from the cell's curvature along Q about that minimum, and its Huang–Rhys factor counts the phonons in its relaxation. A barrier on the curves is the least classical energy at which the two states meet, with the carrier at its band's edge. Tunnelling or a crossing off the line can make a real activation energy far lower, and a repulsive centre's field adds to it. Marcus's is (released − λ)²/4λ, for the mean relaxation energy λ, where the two are within twofold. A capture is inverted if it releases more than the final charge's relaxation energy. Light's energies are vertical ones, between the level and that band's edge. They're given where they lie in the gap and both charges keep the carrier on the defect, and don't show that it glows. A width is at half height, for a Gaussian. It takes one vibration along the line for all those in the cell, and so is narrower than they would give wherever soft and stiff ones both take part. A cross-section is for direct capture by many phonons alone, into one final structure, and is the coefficient over √(3kT/m), with the density-of-states mass. It leaves out capture through excited or hydrogen-like states, other vibrations, Auger capture and light, so a real one can be far larger. The carrier is taken to be in its band, though many oxides trap holes by themselves. A host's atom between the sites, with an empty site beside it, has sometimes just swung aside by about 1 Å, with its bonds whole. A small v is a vacancy.", "notes_with_values_in_HSE06_unless_they_name_another_method": ["Some of these results are doubtful; see the notes after them."], "band_gap_eV": {"HSE06": 3.21, "DD-r²SCAN": 3.69, "HISS": 4.06, "r²SCAN": 2.36}, "level_above_valence_band_eV": {"HSE06": 2.74, "DD-r²SCAN": 2.91, "HISS": 3.17, "r²SCAN": 2.12}, "distance_between_the_minima_u½Å": {"HSE06": 3.92, "DD-r²SCAN": 4.0, "HISS": 3.96, "r²SCAN": 3.99}, "longest_move_of_an_atom_Å": {"HSE06": 0.71, "DD-r²SCAN": 0.73, "HISS": 0.73, "r²SCAN": 0.72}, "part_of_each_relaxation_energy_from_ions_beyond_the_cell_eV": 0.14, "states": [{"charge": 2, "net_spin_μB": 0, "structure_in_HSE06": "One F lies on a 4-fold site of N, with 1 Sc at 2.08 Å and 3 Ga at 2.21 to 2.34 Å. One Sc lies on a 4-fold site of Ga, with 3 N at 2.02 to 2.04 Å and 1 F at 2.08 Å. Those two atoms are 2.08 Å apart.", "relaxation_energy_eV": {"HSE06": 1.49, "DD-r²SCAN": 1.55, "HISS": 1.63, "r²SCAN": 1.43}, "phonon_energy_meV": {"HSE06": 29, "DD-r²SCAN": 30, "HISS": 30, "r²SCAN": 29}, "Huang_Rhys_factor": {"HSE06": 47.0, "DD-r²SCAN": 49.0, "HISS": 50.0, "r²SCAN": 46.0}}, {"charge": 1, "net_spin_μB": 1, "structure_in_HSE06": "One F lies 0.69 Å from a 4-fold site of N, with 2 Ga at 2.01 to 2.04 Å and 1 Sc at 2.08 Å. One Sc lies on a 4-fold site of Ga, with 3 N at 2.03 to 2.07 Å and 1 F at 2.08 Å. Those two atoms are 2.08 Å apart.", "relaxation_is_a_rough_one_from_an_extended_curve_in": "HSE06, DD-r²SCAN, HISS and r²SCAN", "relaxation_energy_eV": {"HSE06": 1.34, "DD-r²SCAN": 1.45, "HISS": 1.64, "r²SCAN": 1.17}, "phonon_energy_meV": {"HSE06": 30, "DD-r²SCAN": 31, "HISS": 32, "r²SCAN": 29}, "Huang_Rhys_factor": {"HSE06": 42.0, "DD-r²SCAN": 44.0, "HISS": 48.0, "r²SCAN": 37.0}}], "electron_capture": {"reaction": "F_N–Sc_Ga(+2) + e⁻ → F_N–Sc_Ga(+1)", "centre": "attractive", "energy_released_eV": {"HSE06": 0.47, "DD-r²SCAN": 0.79, "HISS": 0.89, "r²SCAN": 0.24}, "barrier_rests_on_an_extended_curve_in": "HSE06, DD-r²SCAN, HISS and r²SCAN", "Marcus's_barrier_eV": {"HSE06": 0.16, "DD-r²SCAN": 0.09, "HISS": 0.08, "r²SCAN": 0.22}, "absorbed_light_that_frees_the_carrier_eV": {"HSE06": 1.96, "DD-r²SCAN": 2.33, "HISS": 2.52, "r²SCAN": 1.67}, "direct_multiphonon_cross_section_at_300_K_cm²": {"HSE06": 1.1e-14, "DD-r²SCAN": 1.8e-13, "HISS": 1.5e-13, "r²SCAN": 9.6e-16}, "its_range_among_the_hybrids_in_decades": 1.2, "in_HSE06": {"coupling_eV_per_u½Å": 0.18, "coupling_taken_at": "F_N–Sc_Ga(+1)", "Sommerfeld_factor_at_300_K": 15.0, "coefficient_at_300_K_cm³_per_s": 3e-07, "cross_section_cm²": {"150 K": 5.4e-16, "450 K": 3.7e-14}, "its_activation_energy_near_300_K_eV": 0.09}}, "hole_capture": {"reaction": "F_N–Sc_Ga(+1) + h⁺ → F_N–Sc_Ga(+2)", "centre": "repulsive", "energy_released_eV": {"HSE06": 2.74, "DD-r²SCAN": 2.91, "HISS": 3.17, "r²SCAN": 2.12}, "Marcus's_barrier_eV": {"HSE06": 0.31, "DD-r²SCAN": 0.33, "HISS": 0.36, "r²SCAN": 0.13}, "emitted_light_eV": {"HSE06": 1.25, "DD-r²SCAN": 1.36, "HISS": 1.54, "r²SCAN": 0.69}, "its_width_at_0_K_eV": {"HSE06": 0.49, "DD-r²SCAN": 0.49, "HISS": 0.51, "r²SCAN": 0.47}, "direct_multiphonon_cross_section_at_300_K_cm²": {"HSE06": 3.4e-22, "DD-r²SCAN": 5.8e-23, "HISS": 6.5e-24, "r²SCAN": 1.4e-19}, "its_range_among_the_hybrids_in_decades": 1.7, "in_HSE06": {"coupling_eV_per_u½Å": 0.023, "coupling_taken_at": "F_N–Sc_Ga(+1)", "Sommerfeld_factor_at_300_K": 0.0056, "coefficient_at_300_K_cm³_per_s": 3.5e-15, "cross_section_cm²": {"150 K": 6e-24, "450 K": 5.4e-21}, "its_activation_energy_near_300_K_eV": 0.17}}, "agreement_between_methods": {"the_level_lies": {"in the gap's upper half": "HSE06, DD-r²SCAN, HISS and r²SCAN"}, "the_lower_barrier_on_the_curves_is": {"the electron's": "HSE06, DD-r²SCAN and HISS", "the hole's": "r²SCAN"}, "the_electron's_capture_is": {"not inverted": "HSE06, DD-r²SCAN, HISS and r²SCAN"}, "the_hole's_capture_is": {"inverted": "HSE06, DD-r²SCAN, HISS and r²SCAN"}, "range_of_λ_among_the_hybrids_as_percent_of_its_mean": 14}, "atoms_in_HSE06": {"orbital_that_takes_the_carrier": "By Löwdin's projections at x = 0.5 and one k-point, which can make like atoms differ, it has 30% on Ga1 (mostly p), 10% on Sc1 (mostly d), 6% on N5 (mostly p) and 6% on N6 (mostly p), and 12% on the half of the atoms that is furthest from the defect.", "bonds_and_near_distances_that_change_most_Å_from_+2_to_+1": ["Ga1–F1 2.207 → 2.725", "Sc1–Ga1 3.47 → 3.16", "Ga3–F1 2.344 → 2.042", "Ga2–F1 2.209 → 2.012", "Ga1–N4 1.872 → 1.952", "Ga1–N6 1.881 → 1.940", "Ga1–N5 1.887 → 1.944"], "columns": "atom | place at x = 0, in Å from the defect's middle | move to x = 1, in Å | moments at x = 0 and 1, in μB | Bader charges likewise", "nearest_atoms": ["F1 | 0.00 1.00 -0.30 | 0.59 -0.20 -0.35 | 0.00 0.08 | -0.85 -0.87", "Sc1 | 0.00 -1.00 0.30 | -0.06 0.07 0.03 | 0.00 0.15 | 1.98 1.94", "N1 | 1.67 -1.95 -0.31 | -0.03 0.02 0.01 | 0.00 0.01 | -1.73 -1.73", "N2 | -1.67 -1.95 -0.31 | -0.01 0.00 -0.01 | 0.00 0.01 | -1.73 -1.74", "N3 | 0.00 -0.98 2.34 | -0.01 0.00 0.03 | 0.00 0.01 | -1.73 -1.73", "Ga1 | -1.85 1.94 0.45 | 0.13 -0.18 -0.01 | 0.00 0.34 | 1.68 1.18", "Ga2 | 1.85 1.94 0.45 | 0.02 -0.02 -0.03 | 0.00 0.02 | 1.68 1.71", "Ga3 | 0.00 0.87 -2.64 | 0.03 -0.01 0.03 | 0.00 0.01 | 1.68 1.72", "N4 | -1.60 3.64 -0.29 | 0.00 -0.06 0.02 | 0.00 0.04 | -1.67 -1.67", "N5 | -1.59 1.77 2.31 | -0.04 0.02 0.07 | 0.00 0.08 | -1.68 -1.68", "N6 | -3.19 0.84 -0.29 | -0.08 0.00 0.00 | 0.00 0.08 | -1.68 -1.68"]}, "curves_in_HSE06": {"columns": "x | Q in u½Å | the cell's energy in eV above its own minimum, of F_N–Sc_Ga(+2) | of F_N–Sc_Ga(+1). Brackets mark a point that the curve leaves out, as one charge's electrons are changing their state there or before it, and a dash one that wasn't obtained.", "points": ["-1.08 | -4.23 | 2.663 | (2.899)", "-0.84 | -3.29 | 1.445 | (1.816)", "-0.58 | -2.29 | 0.633 | (1.106)", "-0.31 | -1.20 | 0.160 | (0.686)", "0.00 | 0.00 | 0.000 | (0.526)", "0.17 | 0.65 | 0.042 | (0.522)", "0.33 | 1.31 | 0.164 | (0.484)", "0.50 | 1.96 | 0.359 | 0.339", "0.67 | 2.61 | 0.623 | 0.168", "0.83 | 3.27 | 0.952 | 0.045", "1.00 | 3.92 | 1.347 | 0.000", "1.30 | 5.10 | 2.217 | 0.155", "1.59 | 6.22 | 3.241 | 0.606", "1.88 | 7.39 | 4.497 | 1.400", "2.20 | 8.64 | (5.991) | 2.595"]}, "host_crystal": {"primitive_cell_Å": ["3.1839 0.0000 0.0000", "-1.5920 2.7574 0.0000", "0.0000 0.0000 5.1846"], "supercell_matrix": [[3, -1, 1], [-2, -3, 2], [1, -2, -2]], "nearest_image_Å": 12.6, "means_over_directions_in_r²SCAN": {"optical_permittivity": 5.43, "static_permittivity": 9.95, "mean_longitudinal_optical_phonon_meV": 91}, "masses_of_one_band_and_valley_in_HSE06": {"electron": {"density_of_states": 0.2, "harmonic_mean": 0.2}, "hole": {"density_of_states": 1.4, "harmonic_mean": 0.51}}}, "notes_on_the_results": {"notes_with_values_in_HSE06_unless_they_name_another_method": ["F_N–Sc_Ga(+1) is never the lowest charge (a negative U), by at least 0.16 eV: +2 and 0 are equal at 2.59 eV from the valence band's edge.", "In HSE06, DD-r²SCAN, HISS and r²SCAN an atom moves by over 0.6 Å, so one straight vibration describes the change only roughly."]}, "run_times": ["HSE06 relaxation and search for lower electronic states in our DFT code, 3 runs (156 atoms): 21 to 26 s each on one H100.", "HSE06 in our DFT code: both charges' relaxations, the points of both curves, and the searches for lower electronic states (156 atoms): 188 s on one H100.", "HSE06 relaxation of the perfect supercell, and band edges in the primitive cell, in our DFT code (156 atoms): 16 s on one H200.", "HSE06 electron–phonon couplings with the band edges in our DFT code (156 atoms): 90 s on one H100.", "DD-r²SCAN in our DFT code: both charges' relaxations, the points of both curves, and the searches for lower electronic states (156 atoms): 325 s on one H100.", "DD-r²SCAN relaxation of the perfect supercell, and band edges in the primitive cell, in our DFT code (156 atoms): 23 s on one H200.", "HISS in our DFT code: both charges' relaxations, the points of both curves, and the searches for lower electronic states (156 atoms): 321 s on one H100.", "HISS relaxation of the perfect supercell, and band edges in the primitive cell, in our DFT code (156 atoms): 27 s on one H200.", "r²SCAN in our DFT code: both charges' relaxations, the points of both curves, and the searches for lower electronic states (156 atoms): 1,261 s on 32 vCPUs (AMD EPYC 9755).", "r²SCAN relaxation of the perfect supercell, and band edges in the primitive cell, in our DFT code (156 atoms): 24 s on 32 vCPUs (AMD EPYC)."]}